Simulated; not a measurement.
{"material": "amorphous Ge₁₉Se₈₁", "nominal_atomic_percent": {"Ge": 19.0, "Se": 81.0}, "how_its_cells_were_made": "A learned potential (a NEP) cooled 6 melts of about 100 atoms (starting temperature 1200 K) at 0.7 K/ps, under 0.3 GPa, and another, PET-MAD, annealed them. VASP, in r²SCAN+rVV10 without spin, then relaxed each glass's atoms and volume at 0 K. The melts were cooled under a load, which was chosen to bring six trial glasses near their measured densities. So fast a quench leaves more disorder than a real glass has, and the composition may really crystallise or unmix.", "cell": "Number 6 of 6. One cell's values scatter about the glass's.", "atoms_in_the_cell": {"Ge": 19, "Se": 81}, "structure": {"method": "A learned potential's quench, last relaxed in r²SCAN+rVV10 by our DFT code.", "cubic_cell_side_angstrom": 14.532, "positions_angstrom": {"Ge": [[2.61, 13.18, 0.46], [5.34, 14.0, 13.05], [0.24, 0.1, 1.57], [12.91, 14.52, 7.58], [8.25, 13.53, 0.2], [11.62, 9.15, 12.04], [1.28, 8.65, 0.38], [0.99, 5.43, 6.72], [14.01, 0.67, 11.12], [12.86, 7.43, 7.31], [4.1, 7.92, 13.12], [6.84, 5.82, 9.08], [10.77, 5.49, 13.15], [12.54, 2.46, 13.99], [10.33, 10.73, 14.46], [7.42, 6.76, 12.66], [5.62, 9.0, 7.41], [7.3, 12.99, 9.1], [11.65, 13.87, 4.95]], "Se": [[9.14, 6.76, 14.3], [14.29, 7.3, 9.2], [12.57, 10.29, 10.13], [11.61, 12.38, 10.61], [10.04, 3.45, 4.13], [3.54, 12.45, 12.98], [5.2, 0.79, 11.1], [8.09, 10.75, 9.46], [14.35, 2.59, 12.51], [12.59, 1.39, 5.68], [12.07, 4.59, 0.38], [0.31, 12.57, 0.39], [9.4, 9.93, 12.4], [3.67, 12.21, 2.39], [13.23, 12.45, 3.8], [5.36, 8.78, 5.03], [10.62, 7.45, 8.05], [14.38, 7.6, 3.51], [3.1, 8.39, 4.78], [1.64, 2.97, 4.25], [9.14, 1.44, 8.44], [6.25, 8.81, 12.73], [0.98, 5.99, 2.21], [11.14, 8.32, 2.35], [12.5, 9.83, 14.14], [12.81, 1.39, 1.57], [10.03, 3.7, 11.73], [13.16, 13.25, 12.19], [8.74, 14.52, 10.29], [0.2, 6.58, 0.06], [2.56, 4.2, 9.72], [11.1, 9.98, 5.63], [9.16, 4.64, 2.29], [7.03, 1.23, 7.47], [4.93, 7.19, 8.81], [0.54, 13.9, 3.82], [3.6, 8.46, 0.81], [10.56, 13.09, 0.03], [7.9, 5.52, 6.95], [2.54, 5.03, 4.97], [2.92, 1.38, 5.39], [8.55, 6.57, 10.57], [4.02, 5.61, 12.58], [4.12, 10.62, 8.32], [6.08, 5.03, 13.56], [7.85, 9.84, 7.32], [0.57, 13.66, 7.22], [4.95, 1.29, 4.19], [10.4, 7.99, 4.54], [5.95, 3.27, 4.88], [5.5, 0.83, 0.48], [2.28, 1.02, 0.78], [9.36, 9.9, 1.91], [5.01, 13.38, 9.81], [2.46, 8.67, 11.56], [11.19, 12.93, 7.11], [7.25, 12.57, 12.81], [7.24, 13.51, 6.77], [4.41, 3.26, 8.48], [3.81, 11.73, 6.24], [13.35, 9.49, 6.15], [9.96, 14.29, 3.35], [1.16, 12.87, 9.34], [0.87, 3.61, 8.27], [5.5, 4.68, 2.99], [13.27, 5.54, 5.91], [1.71, 0.35, 10.42], [7.43, 5.96, 3.19], [1.55, 7.55, 7.65], [12.5, 1.41, 9.42], [12.06, 6.83, 11.63], [1.01, 9.96, 12.92], [2.07, 10.59, 5.33], [10.52, 1.73, 12.97], [8.78, 1.49, 4.41], [10.06, 5.17, 7.74], [7.79, 1.33, 0.09], [6.12, 3.73, 9.98], [0.39, 9.66, 2.33], [7.36, 12.51, 2.2], [5.55, 11.19, 1.48]]}}, "density": {"method": "The volume that VASP's r²SCAN+rVV10 gave after the learned potential's quench.", "known_error": "It was about 4% under the measured density in 32 chalcogenide glasses and films.", "g_per_cm3": 4.21}, "thermal_conductivity": {"method": "Calculated by the harmonic theory of Allen and Feldman, in r²SCAN+rVV10 without spin, by our plane-wave PAW DFT code. That relaxed the cell's atoms again at its volume, to 0.003 eV/Å, and found its force constants by perturbation theory, at 300 eV and Γ. They were interpolated to 4×4×4 wavevectors, with the long-ranged forces of the Born charges. A mode's diffusivity sums its couplings to the others by the heat flux, and we gave that sum's delta function a Gaussian's standard deviation of 0.39 meV, which is four spacings of the lower half of the modes. The modes have Bose–Einstein statistics, and the structure is frozen at every temperature. Anharmonicity, the long free paths of sound waves, any electrons' heat and a film's interfaces are left out.", "known_error": "It usually reads low, and it failed its check on changes. For about 35 chalcogenide glasses and films at room temperature, it gave a median of about 0.75 of the measured value, and 0.6 to 1.15 for eight in ten. Most bulk selenides read about 0.7, as did Ge₂Sb₂Te₅, the best-measured film, while one laboratory's films and two Te-rich glasses mostly read high. It followed the changes among bulk Ge–Ga–Se glasses, but among like tellurides it did worse than assuming none. Other temperatures are unchecked, and many such glasses soften or crystallise below 600 K.", "cautions": ["Some of these results are doubtful; see the notes after them."], "at_300_k_w_per_m_k": 0.122, "along_x_y_and_z_at_300_k_w_per_m_k": [0.158, 0.0996, 0.11], "by_temperature_w_per_m_k": {"100 K": 0.11, "150 K": 0.117, "200 K": 0.12, "250 K": 0.122, "300 K": 0.122, "400 K": 0.123, "500 K": 0.124, "600 K": 0.124}, "notes_on_the_results": {"cautions": ["In this cell, some interpolated modes away from Γ are imaginary, and are left out."]}}, "dielectric_response": {"method": "Perturbation theory in r²SCAN+rVV10 by our DFT code, on one shifted k-point, with the ions' part from the harmonic modes at Γ. One soft mode can dominate that part in a cell.", "known_error": "These weren't checked against measurements, and defect levels in a quenched cell's gap can inflate them. In 99 chalcogenide cells the electronic constant was a median 6% above that of a method in VASP, and the static one 9%.", "electronic_dielectric_constant": 6.35, "static_dielectric_constant": 7.91, "mean_born_charges_e": {"Ge": 2.37, "Se": -0.55}}, "run_times": ["r²SCAN+rVV10 relaxation, perturbation theory with a field and Allen–Feldman sums in our DFT code (100 atoms): 1,226 s on 16 vCPUs (AMD EPYC)."]}